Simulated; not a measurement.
{"formula": "La3Rh2Cu2Ge2Si2", "space_group": "Immm", "property": "optical response and colour of a metal", "method": {"name": "r²SCAN", "program": "dft", "known_error": "In our tests on 21 metals, its reflectance near 633 nm missed the measured one by 4 percentage points in the median, but by 19 to 28 in copper, TiN and AuAl₂, and in an earlier test by 38 in VN."}, "notes": ["The spectrum is that of independent particles, without local fields or spin–orbit coupling. The free electrons' damping isn't calculated, but taken as 0.1 eV. The transitions between bands are smeared by 0.1 eV, and their lifetimes, which would smooth peaks and dips, are left out.", "A reflectance is a flat surface's at normal incidence, and the colour is that of its mirror reflection in daylight. They and ε are means over polarisations. The film is free-standing and has that mean ε, and the sunlight is AM1.5G. The sphere is far smaller than the wavelength, and a value for a range is a mean over photon energy.", "r²SCAN misplaces the f levels of La, so the transitions from or to them are unreliable.", "The lowest plasmon is taken as the first energy at which ε₁ rises through zero with an ε₂ under 2, or under 5 if that zero is sharp. The strongest peak of energy loss can lie far higher. Over 8 eV ε₁ often grazes zero, so the plasmon can be many eV wide, and another zero could have counted. Its energy hasn't been tested against measurement."], "structure": {"cell": {"a": 4.214, "b": 4.184, "c": 24.658}, "sites": [["La", "2a", 0, 0, 0], ["La", "4j", 0.5, 0, 0.3515], ["Rh", "4i", 0, 0, 0.2493], ["Cu", "4j", 0.5, 0, 0.1008], ["Ge", "4i", 0, 0, 0.4481], ["Si", "4j", 0.5, 0, 0.1995]], "relaxed_in": "r²SCAN", "starting_structure": "a calculated one from the Open Quantum Materials Database"}, "values": {"unscreened_plasma_energy_of_free_electrons_eV": 3.2, "least_unscreened_plasma_energy_over_polarisations_eV": 3.14, "polarisation_of_plasmon_and_onset": "none, as they are those of the mean ε", "lowest_plasmon_eV": 14.5, "interband_onset_eV": null, "reflectance_percent": {"450 nm": 40, "550 nm": 42, "633 nm": 47, "650 nm": 48}, "permittivity_at_633_nm": {"ε1": 2.1, "ε2": 14}, "interband_ε2": {"0.5 eV": 47, "0.75 eV": 28, "1 eV": 30, "1.25 eV": 20, "1.5 eV": 18, "2 eV": 14, "3 eV": 10, "5 eV": 8.1}, "colour_CIELAB": {"L*": 72, "a*": 1, "b*": 3, "C*": 3}, "sunlight_absorbed_by_an_opaque_piece_percent": 49, "daylight_through_a_10_nm_film_percent": 33, "width_of_hyperbolic_range_eV": 0.0, "absorption_of_a_small_sphere_in_water_um2_per_um3": {"400 to 700 nm": 17, "700 to 1350 nm": 6.3}, "mean_interband_ε2_from_800_to_2500_nm": 27}, "ground_state": {"method": "r²SCAN", "program": "dft", "energy_above_hull_meV_per_atom": 15, "magnetic_order": "none"}, "notes_on_the_results": {"notes": ["The free electrons' plasma energy is 3.20 eV (3.1 along a, 3.2 along b and 3.2 along c). The mean ε₁ first rises through zero at 0.83 eV, but with an ε₂ of 29 that is too damped to count as a plasmon. The lowest zero that is sharp, or has little loss, is the plasmon at 14.50 eV.", "The mean ε₂ of the transitions between bands is already over 1 at 0.3 eV, the lowest energy that is looked at, so no onset is given. A clear window, in which it stays under 1 just above the plasmon, is looked for only where the plasmon lies under 5 eV.", "At 633 nm, by axis, ε is 6.2 + 15i along a, 3.0 + 16i along b and −3.0 + 10i along c. Depending on the polarisation, it reflects 44% along a, 47% along b and 50% along c, a contrast of 5 points by the unrounded values.", "The absorption of a small sphere of it in water has no strong, clear peak between 0.5 and 5 eV, but rises to 54 μm² per μm³ by 5 eV. The sphere's plasmon needs ε₁ near −3.5 and a small ε₂.", "From 0.76 eV to 2.17 eV, ε₁ is negative for one polarisation and positive for another, and that is the widest of several such stretches. But to count as hyperbolic it has to be larger in size than ε₂ in both, and no such range is 0.05 eV wide. Within that stretch it comes nearest at 1.82 eV, where ε is 6.7 + 15i along a, 3.9 + 18i along b and −5.4 + 11i along c."]}, "run_times": {"this_property": ["r²SCAN single point with independent-particle optics (11 atoms, 288 k-points, 181 bands, k·p interpolation between the k-points): 2.0 min on 4 vCPUs (AMD EPYC)."]}}